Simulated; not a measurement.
{"formula": "SnTe", "space_group": "Fm-3m", "property": "the optical frequencies, with the atoms that move in each", "method": {"name": "lattice dynamics at Γ, starting from the crystal as relaxed in AM05", "program": "VASP 6.6.1", "run_in": "AM05", "as_run": ["VASP calculated the vibrations at Γ from displacements in AM05, for the relaxed crystal."], "in_general": "The harmonic frequencies at the zone centre of the primitive cell are calculated in the ground state's own method and magnetic order, for a metal or an insulator. They leave out the longitudinal shift, anharmonicity and the rest of the zone, so they can't show that a crystal is stable. Against 15 or more crystals' measurements, r²SCAN's and HSE06's highest frequency was typically 2 or 3% off, more if soft. Our DFT code gives the force constants, or VASP the forces on displaced atoms, from which our own scripts take them. The scripts impose the crystal's symmetry and the acoustic sum rule, and find the modes."}, "notes": ["VASP calculated the vibrations at Γ from displacements in AM05, for the relaxed crystal."], "structure": {"cell": {"a": 6.298}, "sites": [["Sn", "4a", 0, 0, 0], ["Te", "4b", 0.5, 0.5, 0.5]], "relaxed_in": "AM05", "starting_structure": "a measured one from the Crystallography Open Database"}, "values": {"lowest_optical_vibration_at_Γ_in_cm⁻¹": 22, "highest_vibration_at_Γ_without_the_longitudinal_shift_in_cm⁻¹": 22}, "notes_on_the_results": {"notes": ["Optical vibrations at Γ in cm⁻¹: 22 (×3). Its kinetic energy is 52% Sn and 48% Te.", "Each element's frequency in cm⁻¹, if one of its atoms moved in every primitive cell, all in step, with the other atoms held, as a root mean square over sites and directions: Sn 16 and Te 15. The root mean square of all the frequencies at Γ, with the three acoustic ones as zero, is 15 cm⁻¹."]}, "run_times": {"this_calculation": ["VASP, AM05 forces in one displaced cell for Γ phonons, 2 runs (2 atoms, 15×15×15 k-mesh): 46 to 51 s each on 16 vCPUs (AMD EPYC)."]}}